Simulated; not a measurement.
{"formula": "InGa2Sn2", "space_group": "P4/mbm", "property": "optical response and colour of a metal", "method": {"name": "r²SCAN", "program": "dft", "known_error": "In our tests on 21 metals, its reflectance near 633 nm missed the measured one by 4 percentage points in the median, but by 19 to 28 in copper, TiN and AuAl₂, and in an earlier test by 38 in VN."}, "notes": ["The spectrum is that of independent particles, without local fields or spin–orbit coupling. The free electrons' damping isn't calculated, but taken as 0.1 eV. The transitions between bands are smeared by 0.1 eV, and their lifetimes, which would smooth peaks and dips, are left out.", "A reflectance is a flat surface's at normal incidence, and the colour is that of its mirror reflection in daylight. They and ε are means over polarisations. The film is free-standing and has that mean ε, and the sunlight is AM1.5G. The sphere is far smaller than the wavelength, and a value for a range is a mean over photon energy.", "The lowest plasmon is taken as the first energy at which ε₁ rises through zero with an ε₂ under 2, or under 5 if that zero is sharp. The strongest peak of energy loss can lie far higher. Over 8 eV ε₁ often grazes zero, so the plasmon can be many eV wide, and another zero could have counted. Its energy hasn't been tested against measurement.", "The remaining notes are on the crystal's structure and ground state.", "r²SCAN puts grey tin, the reference for Sn, about 0.1 eV per atom too far below white tin, the metal (against the real difference in Mehl et al., arXiv:2010.07168). So a metal's formation energy can be about 0.1 eV too high for each Sn atom, as our fit to measured intermetallics also finds, with a wide scatter. That changes its energy above the hull only where elemental Sn is a competing phase."], "structure": {"cell": {"a": 8.46, "c": 3.331}, "sites": [["In", "2a", 0, 0, 0], ["Ga", "4g", 0.1468, 0.6468, 0], ["Sn", "4h", 0.3515, 0.8515, 0.5]], "relaxed_in": "r²SCAN", "starting_structure": "a calculated one from the Alexandria database"}, "values": {"unscreened_plasma_energy_of_free_electrons_eV": 8.24, "least_unscreened_plasma_energy_over_polarisations_eV": 7.14, "polarisation_of_plasmon_and_onset": "along c", "lowest_plasmon_eV": 12.73, "interband_onset_eV": null, "reflectance_percent": {"450 nm": 88, "550 nm": 87, "633 nm": 87, "650 nm": 87}, "permittivity_at_633_nm": {"ε1": -46, "ε2": 26}, "interband_ε2": {"0.5 eV": 173, "0.75 eV": 85, "1 eV": 75, "1.25 eV": 70, "1.5 eV": 53, "2 eV": 24, "3 eV": 7.3, "5 eV": 1.5}, "plasmonic_quality_−ε1/ε2_at_633_nm": 1.7, "colour_CIELAB": {"L*": 95, "a*": 0, "b*": 0, "C*": 1}, "sunlight_absorbed_by_an_opaque_piece_percent": 13, "daylight_through_a_10_nm_film_percent": 10, "width_of_hyperbolic_range_eV": 0.0, "absorption_of_a_small_sphere_in_water_um2_per_um3": {"400 to 700 nm": 3.7, "700 to 1350 nm": 1.2}, "mean_interband_ε2_from_800_to_2500_nm": 82}, "ground_state": {"method": "r²SCAN", "program": "dft", "energy_above_hull_meV_per_atom": 172, "magnetic_order": "none"}, "notes_on_the_results": {"notes": ["The free electrons' plasma energy is 8.24 eV (7.1 across c and 10.1 along c). The plasmon is given for light polarised along c, where the crystal conducts best. With the transitions between bands, the lowest plasmon lies at 12.73 eV, where that polarisation's ε₁ rises through zero and ε₂, with the free electrons' part, is 0.11.", "For light polarised along c, the ε₂ of the transitions between bands is already over 1 at 0.3 eV, the lowest energy that is looked at, so no onset is given. But it falls under 1 higher up. Counting only energies below 5 eV, it stays there longest from 4.76 eV, and that stretch lasts up to 20 eV, as far as is looked. A clear window, in which it stays under 1 just above the plasmon, is looked for only where the plasmon lies under 5 eV.", "At 633 nm, depending on the polarisation, it reflects 84% across c and 93% along c, a contrast of 9 points.", "The absorption of a small sphere of it in water has no strong, clear peak between 0.5 and 5 eV, but rises to 46 μm² per μm³ by 5 eV. The sphere's plasmon needs ε₁ near −3.5 and a small ε₂."]}, "run_times": {"this_property": ["r²SCAN single point with independent-particle optics (10 atoms, 252 k-points, 63-point k-mesh for the optics, 139 bands, k·p interpolation between the k-points): 2.2 min on 4 vCPUs (Intel Xeon)."]}}